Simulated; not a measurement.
{"material": "amorphous SiO₂/largely crystalline HfO₂ with an oxide layer of 75% P and 25% Nd", "family": "dipole layers between amorphous silica and largely crystalline hafnia", "design": {"dopant": "P", "codopant": "Nd", "share": 25}, "added_cations_1e14_per_cm2": {"Nd": 1.81, "P": 5.44}, "method": "Learned potentials made this structure. NEP89 quenched the two films, and PET-MAD relaxed them, and then, with every mass set to 25 u, melted the middle of the stack at 5000 K, held it at 3200 K for 4.5 ps, cooled it to 1400 K in 9 ps and then to 100 K, and relaxed it. r²SCAN in our DFT code at 500 eV (PAW, Γ point, dipole correction) then relaxed it for up to 12 steps, towards 0.12 eV/Å. Atoms tagged 0 stayed where the potentials put them, and those tagged 2 moved as one body. The undoped stacks' and crystalline oxides' values were calculated beforehand in our DFT code, with the same PAW files. A threshold shift is the vacuum step of a blank, which is the same stack with a layer of HfO₂, less this stack's. The learned potential is poor for open 4f shells, so it melted La in place of Nd, and only the DFT relaxation tells the two apart. There Nd is trivalent, with its 4f electrons held in the core, so their levels are left out of the gap. In trials with P alone, no chain of bonds joined the silica to the hafnia in 3 of 16 cells. The shift of such a cell is that of two separate faces with the oxide between them, and not of a bonded gate stack.", "check_against_measurements": "This method missed its check: for six elements, differences between mean shifts were 0.32 V off, where 0.25 was allowed and predicting no change gives 0.44. That supports a large change's direction, and not its size. The other quantities are unchecked. No measured shift was compared for Nd. No measured shift was compared for P.", "limits": "There is no silicon channel, gate metal or fixed charge, and the layer was put at the interface by hand. The potentials have no explicit long-range electrostatics. PET-MAD's energies favour large dipoles more than r²SCAN's do, so it probably exaggerates differences between layers. The slab's free faces can set its gap. The melt's height is fixed by an assumed volume for each oxide, which the added thickness mostly repeats.", "note": "This is one small glass. Its step scatters from glass to glass by 0.6 to 1.2 V, depending on the layer, so only the mean of many is a prediction. A state's shares are as our DFT code divides it among the atoms, and another division would give other shares.", "caution": "Some of these results are doubtful; see the notes after them.", "zero_of_the_shifts": "The blank only adds HfO₂ to HfO₂, which should shift nothing, yet its vacuum step lies 0.26 ± 0.05 V from that of the stack with no layer, for an unknown cause. So the zero of these shifts is unsure by about that much, and those from the blank were mostly more negative than the measured ones.", "threshold_shift_of_all_cells_V": {"mean": -0.706, "standard_error": 0.099, "cells": 126, "mean_from_the_stack_with_no_layer": -0.432}, "r2SCAN": {"vacuum_step_hafnia_less_silica_eV": -0.422, "slab_gap_eV": 3.559, "highest_filled_state_shares": {"Si": 0.0, "O": 0.95, "Hf": 0.05, "Nd": 0.0, "P": 0.0}, "lowest_empty_state_shares": {"Si": 0.03, "O": 0.36, "Hf": 0.58, "Nd": 0.01, "P": 0.01}, "threshold_shift_V": -1.443, "largest_force_left_eV_per_angstrom": 0.055, "dopants": {"Nd": {"effective_coordination_number": 5.83, "oxygen_bond_angstrom": 2.416, "share_of_its_oxygens_on_Si": 0.67, "share_of_its_oxygens_on_Hf": 0.33}, "P": {"effective_coordination_number": 3.89, "oxygen_bond_angstrom": 1.534, "share_of_its_oxygens_on_Si": 0.22, "share_of_its_oxygens_on_Hf": 0.61}}, "Si_O_Si_bridges": 42, "oxygens_on_one_Si": 12, "O_O_bonds": 0}, "structure_from_the_learned_potentials": {"cell_angstrom": [10.5, 10.5, 30.0], "elements": "Si O O O O Si O Si O O O O O O O O Si O O O O Si Si O Si Si Si Si O O O O O O O O O Si O O O Si Si O O O Si O Si Si Si Si O O Si O O O O O O O Si Si O O Si Si O Si O O O O O O O Hf O O O O O O Hf Hf Hf Hf Hf Hf Hf O O Hf Hf Hf Hf Hf Hf Hf Hf Hf Hf O O O O O Hf O O O Hf O O Hf O O O O O O O O O O O O O Hf O O Hf O O O O O Hf O O O O O Nd O O P O O O O P O O O O P Nd O P O O O O P O P O O", "tags": "00000110011001011111111110001000100000011011111001110100100101001111111022111212111212111222212111111221221221112122111222122212221122221112211211111111111111111111111111", "positions_angstrom": [[9.438, 1.567, 7.303], [3.667, 6.087, 7.463], [10.252, 8.343, 5.683], [7.912, 2.169, 7.456], [0.241, 3.894, 8.585], [5.865, 0.461, 15.179], [5.077, 6.47, 9.577], [0.986, 3.529, 7.211], [6.335, 0.138, 7.218], [7.373, 5.21, 11.933], [7.841, 0.398, 10.971], [3.45, 8.221, 8.986], [4.907, 9.695, 5.326], [1.533, 2.422, 10.401], [9.073, 8.654, 8.182], [2.791, 2.265, 17.169], [10.332, 9.38, 11.849], [5.547, 4.23, 10.417], [1.907, 3.697, 12.659], [3.56, 8.738, 15.781], [3.264, 0.517, 12.986], [4.485, 5.422, 10.682], [7.079, 4.041, 10.882], [0.783, 8.757, 13.014], [9.817, 4.774, 9.562], [6.342, 1.71, 7.573], [2.511, 9.424, 8.396], [1.383, 8.343, 5.886], [5.88, 0.365, 13.54], [2.467, 2.821, 7.334], [5.47, 8.047, 7.266], [5.261, 2.635, 6.757], [0.763, 3.961, 15.023], [9.355, 0.16, 6.523], [1.267, 4.969, 6.537], [10.402, 2.577, 6.447], [9.43, 6.233, 8.923], [3.481, 10.419, 5.738], [10.253, 1.352, 8.697], [1.838, 10.392, 9.489], [6.801, 7.581, 12.788], [2.72, 5.62, 6.216], [1.696, 3.911, 11.078], [8.375, 4.045, 9.88], [6.116, 1.813, 9.176], [4.603, 6.168, 12.141], [1.612, 2.927, 14.041], [7.583, 8.795, 5.938], [6.082, 9.27, 6.403], [6.533, 1.202, 10.616], [5.208, 7.42, 12.981], [9.167, 7.734, 9.5], [2.229, 6.995, 5.452], [0.094, 0.414, 11.302], [9.071, 9.065, 6.594], [2.196, 9.582, 5.168], [0.755, 1.582, 13.962], [1.453, 8.596, 7.492], [3.56, 4.339, 5.55], [7.882, 7.453, 10.464], [3.37, 10.364, 7.378], [10.226, 8.444, 10.524], [4.518, 7.212, 8.275], [3.714, 2.834, 6.237], [6.941, 2.575, 11.591], [9.279, 6.746, 12.703], [4.639, 10.432, 12.506], [7.866, 6.738, 11.924], [5.153, 0.488, 11.085], [0.79, 1.052, 9.934], [0.315, 4.784, 10.861], [3.457, 1.497, 5.307], [0.288, 9.825, 22.806], [3.792, 2.051, 23.014], [1.575, 8.206, 17.726], [4.372, 0.978, 15.689], [7.15, 8.556, 19.119], [7.291, 0.578, 24.395], [8.502, 0.843, 20.412], [7.286, 9.824, 22.808], [5.67, 0.665, 20.745], [3.787, 3.665, 19.176], [2.053, 3.493, 21.113], [5.538, 6.985, 24.826], [7.188, 4.623, 20.647], [3.79, 0.577, 24.393], [7.23, 2.849, 17.127], [7.247, 9.83, 20.734], [2.202, 7.583, 19.563], [2.039, 8.416, 23.29], [9.04, 3.169, 23.31], [9.037, 4.543, 24.779], [2.04, 1.728, 24.83], [9.453, 7.997, 14.186], [5.539, 8.415, 23.29], [8.989, 7.555, 19.382], [1.964, 2.653, 19.136], [5.213, 2.203, 19.497], [5.357, 7.557, 19.158], [3.79, 4.919, 20.714], [3.868, 10.045, 20.753], [7.288, 5.835, 24.405], [3.788, 5.836, 24.404], [5.484, 8.63, 21.129], [9.038, 6.984, 24.825], [5.538, 9.79, 24.757], [5.972, 9.392, 15.669], [2.037, 4.543, 24.779], [5.54, 3.167, 23.311], [3.903, 8.912, 19.093], [8.793, 2.385, 18.484], [2.229, 8.829, 21.109], [0.288, 5.834, 24.403], [0.333, 6.878, 19.614], [3.787, 4.575, 22.825], [0.29, 0.578, 24.393], [9.105, 3.207, 20.893], [5.496, 3.429, 21.216], [7.131, 1.405, 15.452], [0.288, 4.576, 22.824], [5.539, 4.543, 24.779], [7.289, 4.577, 22.824], [2.127, 6.053, 21.068], [0.289, 2.054, 23.015], [9.042, 9.788, 24.758], [2.038, 6.984, 24.824], [3.338, 1.192, 19.78], [3.789, 7.299, 23.008], [0.288, 7.298, 23.007], [9.039, 8.414, 23.29], [5.773, 5.994, 20.496], [6.664, 3.761, 18.927], [2.041, 3.167, 23.31], [9.04, 1.727, 24.832], [7.289, 7.298, 23.007], [7.291, 2.053, 23.016], [5.055, 3.276, 16.374], [9.023, 9.539, 12.943], [0.384, 5.063, 20.662], [5.542, 1.728, 24.832], [2.04, 9.79, 24.759], [9.735, 8.992, 18.071], [8.83, 8.558, 21.125], [3.784, 9.824, 22.805], [8.52, 1.398, 13.078], [3.706, 6.333, 19.158], [0.29, 1.613, 19.782], [3.846, 2.441, 16.096], [5.085, 7.208, 14.609], [7.959, 7.276, 15.423], [7.162, 4.886, 16.216], [9.134, 3.661, 13.695], [8.149, 6.015, 16.29], [8.467, 6.373, 17.719], [0.132, 8.486, 15.731], [4.507, 8.795, 12.544], [6.155, 1.4, 17.989], [9.319, 1.998, 19.846], [1.998, 10.137, 14.651], [2.991, 4.776, 10.532], [4.946, 8.189, 15.835], [3.09, 2.872, 14.789], [0.94, 10.49, 16.865], [9.5, 5.479, 15.53], [8.81, 5.771, 20.483], [9.708, 3.954, 15.062], [9.14, 3.055, 16.12], [0.468, 9.095, 17.178], [0.778, 4.22, 18.954], [5.378, 7.44, 17.076]]}, "structure_after_r2SCAN": {"cell_angstrom": [10.5, 10.5, 30.0], "elements": "Si O O O O Si O Si O O O O O O O O Si O O O O Si Si O Si Si Si Si O O O O O O O O O Si O O O Si Si O O O Si O Si Si Si Si O O Si O O O O O O O Si Si O O Si Si O Si O O O O O O O Hf O O O O O O Hf Hf Hf Hf Hf Hf Hf O O Hf Hf Hf Hf Hf Hf Hf Hf Hf Hf O O O O O Hf O O O Hf O O Hf O O O O O O O O O O O O O Hf O O Hf O O O O O Hf O O O O O Nd O O P O O O O P O O O O P Nd O P O O O O P O P O O", "tags": "00000110011001011111111110001000100000011011111001110100100101001111111022111212111212111222212111111221221221112122111222122212221122221112211211111111111111111111111111", "positions_angstrom": [[9.438, 1.567, 7.303], [3.667, 6.087, 7.463], [10.252, 8.343, 5.683], [7.912, 2.169, 7.456], [0.241, 3.894, 8.585], [5.805, 0.392, 15.028], [5.094, 6.445, 9.547], [0.986, 3.529, 7.211], [6.335, 0.138, 7.218], [7.277, 5.217, 11.865], [7.754, 0.357, 10.966], [3.45, 8.221, 8.986], [4.907, 9.695, 5.326], [1.53, 2.41, 10.351], [9.073, 8.654, 8.182], [2.757, 2.183, 16.994], [10.283, 9.404, 11.828], [5.511, 4.18, 10.343], [1.938, 3.682, 12.569], [3.481, 8.754, 15.628], [3.173, 0.466, 12.896], [4.451, 5.372, 10.604], [7.039, 4.011, 10.843], [0.755, 8.746, 12.945], [9.796, 4.766, 9.556], [6.342, 1.71, 7.573], [2.511, 9.424, 8.396], [1.383, 8.343, 5.886], [5.804, 0.271, 13.392], [2.467, 2.821, 7.334], [5.47, 8.047, 7.266], [5.261, 2.635, 6.757], [0.724, 3.97, 14.858], [9.355, 0.16, 6.523], [1.267, 4.969, 6.537], [10.402, 2.577, 6.447], [9.43, 6.233, 8.923], [3.481, 10.419, 5.738], [10.253, 1.352, 8.697], [1.826, 10.375, 9.491], [6.699, 7.6, 12.67], [2.72, 5.62, 6.216], [1.683, 3.903, 11.006], [8.354, 4.028, 9.861], [6.105, 1.825, 9.159], [4.524, 6.107, 12.062], [1.612, 2.907, 13.938], [7.583, 8.795, 5.938], [6.082, 9.27, 6.403], [6.463, 1.181, 10.597], [5.108, 7.397, 12.852], [9.132, 7.728, 9.487], [2.229, 6.995, 5.452], [0.043, 0.427, 11.275], [9.071, 9.065, 6.594], [2.196, 9.582, 5.168], [0.768, 1.557, 13.913], [1.453, 8.596, 7.492], [3.56, 4.339, 5.55], [7.793, 7.452, 10.363], [3.37, 10.364, 7.378], [10.155, 8.453, 10.52], [4.518, 7.212, 8.275], [3.714, 2.834, 6.237], [6.887, 2.553, 11.57], [9.195, 6.767, 12.569], [4.531, 10.379, 12.381], [7.766, 6.746, 11.827], [5.054, 0.474, 10.976], [0.781, 1.041, 9.928], [0.293, 4.771, 10.848], [3.457, 1.497, 5.307], [0.248, 9.705, 22.602], [3.752, 1.931, 22.81], [1.548, 8.295, 17.626], [4.326, 0.944, 15.511], [7.116, 8.418, 18.931], [7.251, 0.459, 24.191], [8.439, 0.732, 20.177], [7.247, 9.704, 22.604], [5.631, 0.538, 20.509], [3.746, 3.557, 18.987], [2.008, 3.376, 20.907], [5.499, 6.865, 24.622], [7.151, 4.508, 20.464], [3.75, 0.457, 24.189], [7.203, 2.777, 16.958], [7.214, 9.708, 20.536], [2.154, 7.48, 19.386], [1.999, 8.296, 23.086], [9.0, 3.049, 23.106], [8.998, 4.423, 24.575], [2.001, 1.609, 24.626], [9.404, 7.941, 14.106], [5.5, 8.295, 23.086], [8.963, 7.438, 19.198], [1.918, 2.536, 18.948], [5.169, 2.089, 19.291], [5.312, 7.451, 18.996], [3.746, 4.812, 20.516], [3.824, 9.94, 20.558], [7.248, 5.715, 24.201], [3.749, 5.716, 24.2], [5.447, 8.513, 20.932], [8.998, 6.864, 24.621], [5.498, 9.67, 24.553], [5.908, 9.337, 15.543], [1.997, 4.423, 24.575], [5.5, 3.047, 23.107], [3.874, 8.809, 18.915], [8.778, 2.274, 18.261], [2.184, 8.72, 20.918], [0.249, 5.715, 24.199], [0.3, 6.735, 19.36], [3.747, 4.455, 22.621], [0.25, 0.459, 24.189], [9.062, 3.084, 20.674], [5.462, 3.302, 21.008], [7.1, 1.322, 15.238], [0.248, 4.457, 22.62], [5.499, 4.424, 24.575], [7.25, 4.457, 22.62], [2.073, 5.937, 20.872], [0.25, 1.934, 22.811], [9.002, 9.668, 24.554], [1.998, 6.865, 24.62], [3.292, 1.084, 19.587], [3.749, 7.179, 22.804], [0.248, 7.178, 22.803], [9.0, 8.294, 23.086], [5.738, 5.869, 20.307], [6.638, 3.655, 18.732], [2.001, 3.048, 23.106], [9.0, 1.607, 24.628], [7.249, 7.178, 22.803], [7.251, 1.933, 22.812], [5.037, 3.219, 16.248], [8.998, 9.558, 12.947], [0.341, 4.943, 20.457], [5.502, 1.608, 24.628], [2.0, 9.67, 24.554], [9.659, 8.937, 17.914], [8.805, 8.452, 20.922], [3.744, 9.704, 22.601], [8.365, 1.357, 13.061], [3.665, 6.232, 18.982], [0.248, 1.477, 19.59], [3.826, 2.4, 15.946], [4.971, 7.184, 14.47], [7.877, 7.251, 15.292], [7.088, 4.834, 16.009], [9.143, 3.584, 13.46], [8.085, 5.948, 16.097], [8.465, 6.25, 17.522], [0.123, 8.428, 15.608], [4.389, 8.743, 12.363], [6.126, 1.304, 17.766], [9.282, 1.878, 19.63], [1.896, 10.099, 14.547], [2.954, 4.756, 10.4], [4.849, 8.162, 15.694], [3.094, 2.902, 14.662], [0.796, 10.503, 16.684], [9.409, 5.453, 15.258], [8.767, 5.666, 20.303], [9.673, 3.918, 14.836], [9.081, 3.028, 15.886], [0.399, 9.095, 17.045], [0.715, 4.087, 18.757], [5.268, 7.377, 16.911]]}, "notes_on_the_results": {"known_limit": "Where our DFT code holds a lanthanide's 4f shell in the core, it uses pslibrary's PAW files with an added f projector. That projector was set by agreement with VASP, so a repeat in VASP isn't wholly independent. "}, "run_times": ["melt and quench of 2 cells with the learned potential PET-MAD, 64 runs (170 atoms): 2,519 to 5,143 s each on 4 vCPUs (AMD EPYC, Intel Xeon).", "r²SCAN relaxation in our DFT code, 127 runs (170 atoms): 147 to 1,183 s each on 16 vCPUs (AMD EPYC, Intel Xeon).", "HSE06 single point in our DFT code, 4 runs (170 atoms): 701 to 963 s each on 16 vCPUs (Intel Xeon).", "r²SCAN relaxation in our DFT code (170 atoms): 905 s on 16 vCPUs (Intel Xeon)."]}